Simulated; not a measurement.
{"formula": "Cu2WSe4", "space_group": "I-42m", "property": "Raman spectrum", "method": {"name": "harmonic modes at Γ, from force constants by displacements in r²SCAN+rVV10, and Born charges and Raman tensors by perturbation theory in r²SCAN, with Placzek's formula for a powder's areas at 532 nm and 300 K, off resonance", "program": "The DFT code, with our own scripts for the modes, their symmetries and their areas", "known_error": "In our tests on 40 insulators, half of 110 measured Raman lines were met within 1.4%, and nine in ten within 7%; the line of largest area was the one that is measured strongest in 8 of 10 crystals (whose spectra we took from memory), and no efficiency was set against a measured one."}, "notes": ["Strongest means of largest area. Widths aren't calculated, and a narrow line may stand taller.", "Only a few kinds of bond are examined in naming a mode's motion, so it may also stretch others.", "Polar modes are given at their transverse frequencies, with only the Raman area that is scattered within about 15 cm⁻¹ of those. Their longitudinal and oblique waves scatter at other frequencies, and are left out of the lines, the total and the shares.", "Copper's filled 3d levels lie too high in r²SCAN, which often makes the gap far too narrow, so the electrons' response may be several times too large.", "Stability away from Γ wasn't calculated.", "The values leave out spin–orbit coupling.", "The remaining notes are on the crystal's structure and ground state.", "r²SCAN+rVV10 puts Cu's and Ag's filled d levels too high, so such a compound's gap is typically 0.6 to 1.1 eV too narrow, and can close."], "caution": "Some of these results are doubtful; see the notes after them.", "structure": {"cell": {"a": 5.517, "c": 10.797}, "sites": [["Cu", "4c", 0, 0.5, 0], ["W", "2a", 0, 0, 0], ["Se", "8i", 0.2433, 0.2433, 0.1305]], "relaxed_in": "r²SCAN+rVV10", "starting_structure": "a calculated one from the Materials Project"}, "values": {"lines_allowed_by_symmetry": 11, "strongest_line_cm-1": 271, "strongest_line_percent_of_area": 51, "strongest_line_efficiency_1e-9_per_cm_per_sr": 5700, "total_efficiency_1e-9_per_cm_per_sr": 11000, "lines": [{"frequency_cm-1": 77, "symmetry": "E", "area_percent_of_strongest": 4, "kinetic_energy_and_motion": "Se 66%, Cu 32%"}, {"frequency_cm-1": 92, "symmetry": "B2", "area_percent_of_strongest": 22, "kinetic_energy_and_motion": "Se 59%, W 31%"}, {"frequency_cm-1": 140, "symmetry": "A1", "area_percent_of_strongest": 21, "kinetic_energy_and_motion": "Se 100%"}, {"frequency_cm-1": 146, "symmetry": "E", "area_percent_of_strongest": 25, "kinetic_energy_and_motion": "Se 57%, W 30%"}, {"frequency_cm-1": 164, "symmetry": "E", "area_percent_of_strongest": 2, "kinetic_energy_and_motion": "Cu 68%, Se 30%; stretches Cu–Se"}, {"frequency_cm-1": 177, "symmetry": "B2", "area_percent_of_strongest": "<1", "kinetic_energy_and_motion": "Cu 64%, Se 29%; stretches Cu–Se"}, {"frequency_cm-1": 181, "symmetry": "B1", "area_percent_of_strongest": 14, "kinetic_energy_and_motion": "Se 100%; stretches Cu–Se"}, {"frequency_cm-1": 203, "symmetry": "E", "area_percent_of_strongest": 4, "kinetic_energy_and_motion": "Cu 59%, Se 41%; stretches Cu–Se"}, {"frequency_cm-1": 271, "symmetry": "A1", "area_percent_of_strongest": 100, "kinetic_energy_and_motion": "Se 100%; stretches W–Se"}, {"frequency_cm-1": 301, "symmetry": "E", "area_percent_of_strongest": 3, "kinetic_energy_and_motion": "Se 56%, W 36%; stretches W–Se"}, {"frequency_cm-1": 306, "symmetry": "B2", "area_percent_of_strongest": "<1", "kinetic_energy_and_motion": "Se 62%, W 33%; stretches W–Se"}], "optical_modes_by_where_symmetry_allows_them": {"Raman": "2A1 + B1", "Raman and infrared": "3B2 + 5E", "neither Raman nor infrared": "2A2"}, "mean_electronic_permittivity": 7.29}, "ground_state": {"method": "r²SCAN+rVV10", "program": "dft", "energy_above_hull_meV_per_atom": 6, "magnetic_order": "none"}, "notes_on_the_results": {"notes": ["In the vibration at 271 cm⁻¹, with the largest move of an atom taken as 0.1 Å, the first-order changes of length include +0.10 Å for W–Se (2.36 Å long) and +0.04 Å for Cu–Se (2.41 Å long).", "With a least direct gap of only 1.59 eV in r²SCAN+rVV10, the Raman strengths are rough, and in our test a gap of 1.2 eV gave ZnO the wrong strongest line. They grow fast as a gap narrows, so any error in the gap shows in them, and a laser of 2.33 eV that is near the real gap, or above it, gives other strengths, by resonance."]}, "run_times": {"this_property": ["r²SCAN+rVV10 finite-difference Γ-point phonons with their ground state (7 atoms, 5×5×5 k-mesh): 2.0 min on 4 vCPUs (Intel Xeon Platinum 8488C).", "r²SCAN DFPT permittivity and Born charges with their ground state (7 atoms, 5×5×5 k-mesh, further k-points of its own for the field's response): 23 s on 4 vCPUs (AMD EPYC 9R45).", "r²SCAN DFPT Raman tensors and χ⁽²⁾ with their ground state (7 atoms, 4×4×4 k-mesh, 5×5×5 k-mesh for the density and further k-points of its own for the field's response): 66 s on 16 vCPUs (AMD EPYC).", "Together these used 27 vCPU-minutes."]}}